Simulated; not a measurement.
{"formula": "La4Sb3Te", "space_group": "I4/mmm", "property": "optical response and colour of a metal", "method": {"name": "r²SCAN+rVV10", "program": "dft", "known_error": "In our tests on 21 metals, its reflectance near 633 nm missed the measured one by 4 percentage points in the median, but by 19 to 28 in copper, TiN and AuAl₂, and in an earlier test by 38 in VN."}, "notes": ["The spectrum is that of independent particles, without local fields or spin–orbit coupling. The free electrons' damping isn't calculated, but taken as 0.1 eV. The transitions between bands are smeared by 0.1 eV, and their lifetimes, which would smooth peaks and dips, are left out.", "A reflectance is a flat surface's at normal incidence, and the colour is that of its mirror reflection in daylight. They and ε are means over polarisations. The film is free-standing and has that mean ε, and the sunlight is AM1.5G. The sphere is far smaller than the wavelength, and a value for a range is a mean over photon energy.", "r²SCAN+rVV10 misplaces the f levels of La, so the transitions from or to them are unreliable.", "The lowest plasmon is taken as the first energy at which ε₁ rises through zero with an ε₂ under 2, or under 5 if that zero is sharp. The strongest peak of energy loss can lie far higher."], "values": {"unscreened_plasma_energy_of_free_electrons_eV": 3.01, "least_unscreened_plasma_energy_over_polarisations_eV": 2.91, "polarisation_of_plasmon_and_onset": "none, as they are those of the mean ε", "lowest_plasmon_eV": 0.89, "interband_onset_eV": null, "width_of_clear_window_above_plasmon_eV": 0.28, "reflectance_percent": {"450 nm": 36, "550 nm": 36, "633 nm": 35, "650 nm": 35}, "permittivity_at_633_nm": {"ε1": 10, "ε2": 8.5}, "interband_ε2": {"0.5 eV": 1.9, "0.75 eV": 0.47, "1 eV": 0.31, "1.25 eV": 1.9, "1.5 eV": 5.4, "2 eV": 8.6, "3 eV": 9.9, "5 eV": 9.0}, "colour_CIELAB": {"L*": 66, "a*": -1, "b*": 0, "C*": 1}, "sunlight_absorbed_by_an_opaque_piece_percent": 64, "daylight_through_a_10_nm_film_percent": 40, "width_of_hyperbolic_range_eV": 0.0, "absorption_of_a_small_sphere_in_water_um2_per_um3": {"400 to 700 nm": 11, "700 to 1350 nm": 3.2}, "mean_interband_ε2_from_800_to_2500_nm": 1.7}, "structure": {"cell": {"a": 6.511, "c": 13.018}, "sites": [["La", "4c", 0, 0.5, 0], ["La", "4e", 0, 0, 0.2466], ["Sb", "2a", 0, 0, 0], ["Sb", "4d", 0, 0.5, 0.25], ["Te", "2b", 0, 0, 0.5]], "relaxed_in": "r²SCAN+rVV10", "starting_structure": "a calculated one from the Alexandria database"}, "ground_state": {"method": "r²SCAN+rVV10", "program": "dft", "energy_above_hull_meV_per_atom": 0, "magnetic_order": "none"}, "notes_on_the_results": {"notes": ["The free electrons' plasma energy is 3.01 eV (3.1 across c and 2.9 along c). With the transitions between bands, the lowest plasmon lies at 0.89 eV, where the mean ε₁ rises through zero and ε₂, with the free electrons' part, is 1.6. By axis, the lowest plasmons are: 0.88 eV across c and 0.90 eV along c.", "Up to 8 eV, the mean ε₂ of the transitions between bands has local peaks of 11 at 3.6 eV and 10 at 5.4 eV. It is already over 1 at 0.3 eV, the lowest energy that is looked at, so no onset is given. But it falls under 1 higher up. Counting only energies below 5 eV, it stays there longest from 0.60 eV, and that stretch ends at 1.16 eV. It stays under 1 from the plasmon up to 1.16 eV, which is a clear window of 0.28 eV.", "Between 0.5 and 5 eV, a small sphere of it in water absorbs with its most prominent peak at 0.80 eV, where its cross-section for each volume is 38 μm² per μm³ and ε is −3.0 + 2.1i for the polarisation that absorbs most. The sphere's plasmon needs ε₁ near −3.5 and a small ε₂."]}, "run_times": {"this_property": ["r²SCAN+rVV10 single point with independent-particle optics (8 atoms, 245 k-points, 122 empty bands): 34 min on 4 vCPUs (AMD EPYC)."]}}